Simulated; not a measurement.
{"formula": "Rb2SeBr4Cl2", "space_group": "I4/mmm", "property": "Bader charges", "method": {"name": "r²SCAN+rVV10, with Bader's analysis of the density", "program": "our DFT code", "known_error": "In our tests on over 100 crystals, our DFT code's and VASP's mean charges of an element differed by 0.01 e in the median, and by about 0.3 e at most, in perchlorates, where our DFT code's match a calculation with all the electrons."}, "notes": ["A Bader charge is not an oxidation state: in a salt it's usually smaller, and in an alloy it also counts how the atoms share the space.", "Our own script averages the atoms' charges, and gives any maximum of the density on a bond between two like atoms of a non-metal or metalloid to those atoms.", "The remaining notes are on the crystal's structure and ground state.", "The gap of a halide in r²SCAN+rVV10 is typically 25 to 35% too narrow, by our tests."], "structure": {"cell": {"a": 7.32, "c": 10.201}, "sites": [["Rb", "4d", 0, 0.5, 0.25], ["Se", "2a", 0, 0, 0], ["Br", "8h", 0.2489, 0.2489, 0], ["Cl", "4e", 0, 0, 0.2369]], "relaxed_in": "r²SCAN+rVV10", "starting_structure": "a calculated one, made by putting other elements into a structure from the Materials Project or the Crystallography Open Database and relaxing it with the learned potential PET-OMat"}, "values": {"mean_charges_e": {"Rb": 0.87, "Se": 1.0, "Br": -0.43, "Cl": -0.52}, "mean_basin_volumes_Å3": {"Rb": 27.9, "Se": 14.8, "Br": 35.2, "Cl": 30.8}}, "ground_state": {"method": "r²SCAN+rVV10", "program": "our DFT code", "energy_above_hull_meV_per_atom": 4, "magnetic_order": "none"}, "notes_on_the_results": {"notes": ["The remaining notes are on the crystal's structure and ground state.", "The crystal's relaxation began in space group I4/m with 9 atoms in the primitive cell, and ended within 0.03 Å of the higher symmetry of space group I4/mmm."]}, "run_times": {"this_property": ["Our DFT code, r²SCAN+rVV10 single point with Bader charges (9 atoms, 5×5×5 k-mesh): 14 s on 4 vCPUs (Intel Xeon)."]}}